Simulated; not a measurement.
{"formula": "YCrO3", "space_group": "C2/c", "property": "magnetic ground state among collinear orders", "method": {"name": "r²SCAN+U (U = 1 eV on Cr)", "program": "dft", "known_error": "On oxides and halides with a U in our tests, it told rightly whether a magnet has a net moment or is an antiferromagnet in 158 of 184, missed measured ordered moments by 0.3 μB on average, and gave an order to 10 of 11 that really have none. Its competing phases and elements may have used any of our builds. Put on one zero, their energies agreed within 0.13 meV per atom in nine of ten, but about one magnetic run in fifty ended in another state."}, "notes": ["The moments are spins alone, and a site's is that within a sphere whose radius is about 0.4 of its atom's shortest bond.", "A label such as Cr1 counts that element's sites, in the structure's order.", "In our tests on oxides, the gap in r²SCAN with a U missed measured ones by 0.5 eV on average, and was about as often too wide as too narrow."], "caution": "Some of these results are doubtful; see the notes after them.", "structure": {"cell": {"a": 9.385, "b": 5.37, "c": 9.312, "beta": 109.89}, "sites": [["Y", "8f", 0.1368, 0.2159, 0.6352], ["Cr", "4c", 0.25, 0.25, 0], ["Cr", "4e", 0, 0.2643, 0.25], ["O", "8f", 0.071, 0.2368, 0.0706], ["O", "8f", 0.1511, 0.479, 0.8342], ["O", "8f", 0.1618, 0.0219, 0.3543]], "relaxed_in": "r²SCAN+U (U = 1 eV on Cr)", "starting_structure": "a calculated one from the Alexandria database"}, "values": {"magnetic_order": "ferrimagnetic", "kind_of_order_is_decided_in_this_method": true, "net_moment_μB_per_formula_unit": 0.0, "site_moments_μB": {"Cr1": 2.35, "Cr2": -2.35}, "list_of_orders": [{"order": "the ground state's order (spins opposed in all of the Cr1–Cr2 pairs at 3.74 Å, all at 3.84 Å, all at 3.87 Å and none of the Cr2–Cr2 pairs at 5.28 Å)", "energy_meV_per_magnetic_atom": -27}, {"order": "spins opposed in all of the Cr1–Cr2 pairs at 3.74 Å, none at 3.84 Å, all at 3.87 Å and all of the Cr2–Cr2 pairs at 5.28 Å", "energy_meV_per_magnetic_atom": -22}, {"order": "spins opposed in none of the Cr1–Cr2 pairs at 3.74 Å, half at 3.84 Å, all at 3.87 Å and half of the Cr2–Cr2 pairs at 5.28 Å", "energy_meV_per_magnetic_atom": -18.0}, {"order": "parallel spins", "energy_meV_per_magnetic_atom": 0}]}, "ground_state": {"method": "r²SCAN+U", "program": "dft", "energy_above_hull_meV_per_atom": 53}, "notes_on_the_results": {"notes": ["By their coarse meshes of k-points, the list's energies can be several meV off.", "The crystal lies 53 meV per atom above another structure of this formula, one from the Materials Project in space group Pnma.", "Its opposed Cr moments are equal, as in an antiferromagnet, and it counts as ferrimagnetic only because no symmetry relates their sites. Spins are opposed in all of the Cr1–Cr2 pairs at 3.74 Å and in all at 3.83 Å. The pairs that O bridges at over 140° are Cr–O–Cr at 3.74 to 3.85 Å (146 to 153°), all opposed.", "This is the lowest state found from 13 collinear starts. The list's distances and energies, per Cr, are from rougher runs with fewer k-points, on the structure relaxed from parallel spins. With the two compared states relaxed and with the full k-points, this state lies 30 meV per Cr below parallel spins. The list leaves out further states, from −17.3 up."]}}